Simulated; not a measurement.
{"formula": "K2Sn2Ge2O7", "space_group": "P-3m1", "property": "spin–orbit splittings at the band edges", "method": {"name": "r²SCAN with spin–orbit coupling", "program": "dft", "known_error": "In our tests on 11 semiconductors with no atom heavier than tellurium, r²SCAN's split-off energies were typically 5% under the measured ones (in Carrier and Wei, arXiv:cond-mat/0403409), while its gaps are usually too narrow, and its spin splittings have had only one test against measurement (Sakano et al., arXiv:1205.3005)."}, "notes": ["The bands, and so the gap, were made self-consistent with spin–orbit coupling, with no atom moved.", "The crystal has an inversion, which with time reversal keeps every level twofold, so no band's spins are split.", "The remaining notes are on the crystal's structure and ground state.", "The gap in r²SCAN is typically 20 to 30% too narrow, by our tests."], "structure": {"cell": {"a": 5.713, "c": 7.824}, "sites": [["K", "2d", "1/3", "2/3", 0.4082], ["Sn", "2d", "1/3", "2/3", 0.8698], ["Ge", "2c", 0, 0, 0.2244], ["O", "1a", 0, 0, 0], ["O", "6i", 0.1675, 0.8325, 0.7054]], "relaxed_in": "r²SCAN", "starting_structure": "a calculated one, made by putting other elements into a structure from the Materials Project or the Crystallography Open Database and relaxing it with the learned potential PET-OMat"}, "values": {"r²SCAN_gap_without_the_coupling_eV": 2.84, "r²SCAN_gap_with_the_coupling_eV": 2.84, "valence_top_at": "Γ", "conduction_bottom_at": "K", "valence_spin_splitting_meV": 0, "valence_spin_splitting_coefficient_α_eV_Å": 0, "conduction_spin_splitting_meV": 0, "conduction_spin_splitting_coefficient_α_eV_Å": 0}, "ground_state": {"method": "r²SCAN", "program": "dft", "energy_above_hull_meV_per_atom": 0, "magnetic_order": "none"}, "notes_on_the_results": {"notes": ["Without the coupling, neither edge is a threefold level that lies clear of the other bands, so no split-off energy is given.", "The remaining notes are on the crystal's structure and ground state.", "The crystal's relaxation began in space group P-3 with 13 atoms in the primitive cell, and ended within 0.03 Å of the higher symmetry of space group P-3m1."]}, "run_times": {"this_property": ["r²SCAN+SOC single point with band energies (13 atoms, 48 k-points, with a search for the band edges over many further k-points): 9 s on 16 vCPUs (AMD EPYC)."]}}